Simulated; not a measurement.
{"material": "Cr on GaN(10-10)", "family": "contacts to nitride semiconductors", "design": {"semiconductor": "GaN", "face": "(10-10)", "contact": "Cr"}, "name": "Cr on GaN(10-10)", "semiconductor": "GaN", "semiconductor_face": "(10-10)", "contact": "Cr", "contact_structure": "bcc", "contact_space_group": "Im-3m", "spin": "none, so any magnetic order is left out", "terminating_element": null, "segregated_element": null, "method": "Periodic cells of alternating semiconductor and contact, each with two interfaces and its own orientation of the contact, which takes the strain. The learned potential PET-MAD chose each cell's endings and arrangement. Our DFT code then relaxed all but the semiconductor's middle in r²SCAN (PAW, 480 eV). A barrier joins r²SCAN's Fermi level to the bulk's HSE06 band edges through the electrostatic potential in that middle, with spin–orbit coupling in the valence edge. It and the interface energy are means of the cell's two interfaces. The interface energy is against the bulk semiconductor and the strained contact, whose strain energy is the learned potential's, at the chemical potentials given, which are in the middle of any range that is left free, and against the pure element for any added atoms. That with no reservoir has each cell at the potentials that favour it least, of those that the two crystals allow. A relaxation has settled once its forces are under 0.12 eV/Å and the next step promises under 0.03 eV, or once they are under 0.35 eV/Å and two steps have gained under 0.03 eV.", "check_against_measurements": {"summary": "This method failed its comparison with measurements on such contacts. Against published electron barriers of 13 contacts on GaN and AlN, it was 1.16 eV off (root mean square), though studies of n-type and p-type layers differ by more than that among themselves. Within one study, the difference between two contacts was 1.00 eV off, which is worse than the 0.42 eV of predicting none. AlGaN₂, BN, most compounds and interface energies are unchecked. That comparison came before the search was made to favour stoichiometric faces, and a rerun of most of its cases was still worse than predicting none. The calculated gaps of GaN and AlN are 3.15 and 5.61 eV, against a measured 3.43 (Liu et al., MRS Proceedings) and 6.02 (Physical Review B 82, 075208, 2010). So these values are this method's, and aren't known to be a real contact's.", "properties": {}}, "notes": ["every interface is clean and at 0 K; the search lets the outer 3 to 4 Å of each crystal mix, which for a reactive metal can take up most or all of the contact, as that may be only 11 Å thick", "the search is short and can miss the lowest arrangement, and the barriers have no image lowering or band bending", "the k-mesh is shifted to leave out the zone's centre, so states at a band's very edge aren't sampled; a negative barrier means that the Fermi level lies in the band, and its size is rough", "VASP supplied the band edges' small steps from the k-mesh to the true extrema, and the spin–orbit shift", "in choosing the cells, any more or less N than a stoichiometric face has was priced at whichever end of the semiconductor's range of chemical potentials favours it least"], "caution": "Some of these results are doubtful; see the notes after them.", "electron_barrier_eV": 0.87, "hole_barrier_eV": 2.28, "hse06_band_gap_eV": 3.15, "interface_energy_J_per_m2": 2.47, "interface_energy_with_no_reservoir_J_per_m2": 2.49, "values_are": "means over the cells", "cells_without_a_result": 0, "barrier_standard_error_eV": 0.16, "barrier_standard_error_is": "from the difference between a cell's two interfaces", "chemical_potentials_against_the_elements_eV": {"Ga": -0.65, "N": -0.65, "Cr": 0.0}, "cells": [{"contact_face": "(310)", "contact_strains_percent": [5.0, -0.3], "area_angstrom2": 66.2, "formula": "Cr66Ga64N64", "electron_barrier_eV": 0.91, "hole_barrier_eV": 2.24, "interface_energy_J_per_m2": 2.32, "rough_electron_barriers_at_the_semiconductors_upper_and_lower_faces_from_the_field_in_its_middle_eV": [0.78, 1.04], "k_mesh": [4, 4, 1], "largest_force_eV_per_angstrom": 0.102, "relaxation_settled": true, "thickest_mixed_layer_angstrom": 0.3, "contact_atoms": 66, "contact_atoms_over_3.6_angstrom_from_the_semiconductors": 33, "structure_from_the_learned_potential": {"lattice_angstrom": [[-6.377, 0.0, 0.0], [-3.188, -10.388, 0.0], [-1.755, -2.446, 34.18]], "species": ["Cr", "Cr", "Cr", "Cr", "Cr", "Cr", "Cr", "Cr", "Cr", "Cr", "Cr", "Cr", "Cr", "Cr", "Cr", "Cr", "Cr", "N", "Cr", "Cr", "Ga", "N", "Ga", "N", "N", "Ga", "Ga", "Ga", "N", "Ga", "Ga", "Ga", "N", "N", "N", "N", "N", "Ga", "N", "Ga", "Ga", "N", "Ga", "Ga", "Ga", "N", "Ga", "N", "N", "Ga", "N", "N", "N", "N", "N", "Ga", "Ga", "Ga", "Ga", "Ga", "N", "Ga", "N", "Ga", "N", "Ga", "N", "Ga", "N", "Ga", "N", "Ga", "N", "Ga", "N", "Ga", "N", "Ga", "N", "Ga", "N", "Ga", "N", "Ga", "N", "Ga", "N", "Ga", "N", "Ga", "N", "Ga", "N", "Ga", "N", "Ga", "N", "Ga", "N", "Ga", "N", "Ga", "N", "Ga", "N", "Ga", "N", "Ga", "N", "Ga", "N", "Ga", "N", "Ga", "N", "Ga", "N", "Ga", "N", "Ga", "N", "Ga", "N", "Ga", "N", "Ga", "N", "Ga", "Ga", "N", "N", "Ga", "N", "N", "N", "Ga", "N", "Ga", "Ga", "Ga", "N", "Ga", "N", "Ga", "Ga", "N", "Cr", "Cr", "N", "Cr", "Cr", "Cr", "Cr", "Cr", "Cr", "Cr", "Cr", "Cr", "Cr", "Cr", "Cr", "Cr", "Cr", "Cr", "Cr", "Cr", "Cr", "Cr", "Cr", "Cr", "Cr", "Cr", "Cr", "Cr", "Cr", "Cr", "Cr", "Cr", "Cr", "Cr", "Cr", "Cr", "Cr", "Cr", "Cr", "Cr", "Cr", "Cr", "Cr", "Cr", "Cr", "Cr", "Cr", "Cr"], "cartesian_positions_angstrom": [[-2.675, -4.547, -15.58], [-4.603, -2.455, -15.584], [-5.175, -8.66, -15.497], [-7.112, -6.601, -15.491], [-6.469, -0.31, -15.515], [-4.116, -0.116, -14.853], [-6.659, -4.309, -14.692], [-2.177, -2.146, -14.724], [-4.702, -6.409, -14.61], [-2.787, -8.424, -14.566], [-6.149, -1.923, -13.917], [-6.764, -8.302, -13.781], [-2.355, -6.184, -13.754], [-4.262, -4.086, -13.63], [-4.914, -10.202, -13.564], [-3.664, -1.554, -13.199], [-2.029, -3.94, -13.125], [-6.796, -10.075, -13.013], [-6.303, -5.712, -12.925], [-8.806, -10.044, -12.766], [-4.57, -7.749, -12.231], [-7.978, -5.336, -12.053], [-1.386, -1.891, -11.969], [-5.109, -4.667, -11.947], [-4.181, -9.779, -11.9], [-8.027, -7.736, -11.793], [-5.272, -2.722, -11.752], [-4.83, 0.028, -10.223], [-4.729, -7.225, -10.221], [-4.79, -5.275, -10.138], [-7.984, -5.25, -10.089], [-4.722, -10.286, -10.044], [-4.822, -1.976, -10.055], [-1.58, -1.859, -10.046], [-7.97, -7.183, -9.984], [-6.391, -9.762, -9.261], [-3.203, -4.559, -9.251], [-3.193, -2.592, -9.23], [-6.394, -4.57, -9.215], [-6.332, -7.822, -9.212], [-3.194, -7.82, -9.139], [-3.147, -9.746, -9.111], [-6.408, -2.604, -9.111], [-3.192, -0.011, -7.376], [-3.196, -5.189, -7.361], [-6.354, -7.163, -7.377], [-6.382, -5.207, -7.352], [-3.192, -1.971, -7.379], [-3.197, -7.139, -7.337], [-6.365, -0.01, -7.304], [-6.385, -1.964, -7.308], [-4.788, -4.556, -6.45], [-1.601, -4.56, -6.449], [-4.794, -9.753, -6.442], [-7.953, -9.748, -6.432], [-7.96, -7.792, -6.442], [-4.776, -2.603, -6.426], [-4.782, -7.797, -6.42], [-1.611, -2.603, -6.42], [-1.595, -5.196, -4.594], [-7.968, -7.15, -4.608], [-4.782, -5.193, -4.594], [-4.784, -7.148, -4.596], [-7.966, -10.387, -4.588], [-4.78, -1.956, -4.599], [-4.787, -10.388, -4.591], [-1.598, -1.956, -4.596], [-3.188, -7.789, -3.682], [-3.188, -9.746, -3.682], [-6.377, -7.789, -3.682], [-6.377, -9.746, -3.682], [-6.377, -2.595, -3.682], [-6.377, -4.552, -3.682], [-3.188, -2.595, -3.682], [-3.188, -4.552, -3.682], [-6.377, -5.192, -1.841], [-6.377, -7.148, -1.841], [-3.188, -5.192, -1.841], [-3.188, -7.148, -1.841], [-6.377, -10.386, -1.841], [-3.188, -1.955, -1.841], [-3.188, -10.386, -1.841], [-6.377, -1.955, -1.841], [-7.971, -7.789, -0.92], [-7.971, -9.746, -0.92], [-4.783, -7.789, -0.92], [-4.783, -9.746, -0.92], [-4.783, -2.595, -0.92], [-4.783, -4.552, -0.92], [-1.594, -2.595, -0.92], [-1.594, -4.552, -0.92], [-4.783, -5.192, 0.92], [-4.783, -7.148, 0.92], [-1.594, -5.192, 0.92], [-7.971, -7.148, 0.92], [-4.783, -10.386, 0.92], [-1.594, -1.955, 0.92], [-7.971, -10.386, 0.92], [-4.783, -1.955, 0.92], [-6.377, -7.789, 1.841], [-6.377, -9.746, 1.841], [-3.188, -7.789, 1.841], [-3.188, -9.746, 1.841], [-3.188, -2.595, 1.841], [-3.188, -4.552, 1.841], [-6.377, -2.595, 1.841], [-6.377, -4.552, 1.841], [-3.188, -5.192, 3.682], [-3.188, -7.148, 3.682], [-6.377, -5.192, 3.682], [-6.377, -7.148, 3.682], [-3.188, -10.386, 3.682], [-6.377, -1.955, 3.682], [-6.377, -10.386, 3.682], [-3.188, -1.955, 3.682], [-4.799, -7.793, 4.587], [-4.778, -9.742, 4.631], [-7.953, -7.803, 4.562], [-7.975, -9.754, 4.607], [-1.593, -2.585, 4.571], [-1.58, -4.542, 4.576], [-4.793, -2.598, 4.608], [-4.792, -4.558, 4.624], [-7.899, -5.187, 6.375], [-1.606, -1.939, 6.388], [-4.797, -0.018, 6.435], [-7.901, -7.14, 6.409], [-4.813, -5.189, 6.462], [-1.59, 0.001, 6.483], [-4.838, -7.151, 6.474], [-4.833, -1.972, 6.501], [-3.164, -7.786, 7.156], [-3.144, -4.546, 7.213], [-3.163, -9.704, 7.38], [-6.399, -9.784, 7.377], [-3.188, -2.565, 7.355], [-6.384, -4.551, 7.448], [-6.46, -2.561, 7.414], [-6.408, -7.848, 7.438], [-2.876, -5.181, 8.958], [-2.998, -7.243, 8.976], [-3.401, -0.353, 9.136], [-0.687, -2.009, 9.22], [-9.26, -9.66, 9.346], [-6.424, -5.004, 9.387], [-6.49, -7.295, 9.505], [-2.342, -2.744, 9.811], [-4.595, -7.028, 9.878], [-4.252, -2.944, 9.924], [-5.939, -2.597, 10.551], [-8.365, -6.961, 10.555], [-1.435, -0.723, 10.671], [-6.518, -8.828, 10.714], [-4.255, -4.666, 10.808], [-1.73, -4.548, 11.404], [-4.248, -8.689, 11.498], [-5.455, -0.343, 11.556], [-6.181, -6.582, 11.552], [-3.597, -2.356, 11.646], [-8.222, -8.457, 12.34], [-3.13, -0.138, 12.411], [-1.23, -2.21, 12.4], [-3.763, -6.388, 12.386], [-5.766, -4.316, 12.422], [-7.808, -6.17, 13.245], [-3.921, -10.303, 13.282], [-3.314, -4.076, 13.291], [-5.846, -8.23, 13.3], [-5.256, -1.999, 13.306], [-7.362, -3.895, 14.152], [-3.498, -8.018, 14.161], [-2.842, -1.765, 14.208], [-5.411, -5.951, 14.184], [-7.949, -10.086, 14.208], [-6.866, -1.568, 15.064], [-3.057, -5.748, 15.049], [-5.583, -9.876, 15.092], [-4.962, -3.654, 15.059], [-7.513, -7.814, 15.059], [-3.215, -9.666, 15.982], [-2.584, -3.434, 15.958], [-5.143, -7.602, 15.965], [-4.481, -1.342, 15.969], [-7.066, -5.523, 15.939], [-2.776, -7.398, 16.862], [-2.12, -1.124, 16.878], [-4.683, -5.318, 16.839], [-7.224, -9.458, 16.887], [-6.603, -3.222, 16.804], [-2.311, -5.084, 17.686], [-4.876, -9.254, 17.784], [-4.221, -2.994, 17.712], [-6.764, -7.176, 17.785], [-6.143, -0.903, 17.752]]}, "structure_relaxed_in_r2scan": {"lattice_angstrom": [[-6.377, 0.0, 0.0], [-3.188, -10.388, 0.0], [-1.767, -2.449, 34.158]], "species": ["Cr", "Cr", "Cr", "Cr", "Cr", "Cr", "Cr", "Cr", "Cr", "Cr", "Cr", "Cr", "Cr", "Cr", "Cr", "Cr", "Cr", "N", "Cr", "Cr", "Ga", "N", "Ga", "N", "N", "Ga", "Ga", "Ga", "N", "Ga", "Ga", "Ga", "N", "N", "N", "N", "N", "Ga", "N", "Ga", "Ga", "N", "Ga", "Ga", "Ga", "N", "Ga", "N", "N", "Ga", "N", "N", "N", "N", "N", "Ga", "Ga", "Ga", "Ga", "Ga", "N", "Ga", "N", "Ga", "N", "Ga", "N", "Ga", "N", "Ga", "N", "Ga", "N", "Ga", "N", "Ga", "N", "Ga", "N", "Ga", "N", "Ga", "N", "Ga", "N", "Ga", "N", "Ga", "N", "Ga", "N", "Ga", "N", "Ga", "N", "Ga", "N", "Ga", "N", "Ga", "N", "Ga", "N", "Ga", "N", "Ga", "N", "Ga", "N", "Ga", "N", "Ga", "N", "Ga", "N", "Ga", "N", "Ga", "N", "Ga", "N", "Ga", "N", "Ga", "N", "Ga", "N", "Ga", "Ga", "N", "N", "Ga", "N", "N", "N", "Ga", "N", "Ga", "Ga", "Ga", "N", "Ga", "N", "Ga", "Ga", "N", "Cr", "Cr", "N", "Cr", "Cr", "Cr", "Cr", "Cr", "Cr", "Cr", "Cr", "Cr", "Cr", "Cr", "Cr", "Cr", "Cr", "Cr", "Cr", "Cr", "Cr", "Cr", "Cr", "Cr", "Cr", "Cr", "Cr", "Cr", "Cr", "Cr", "Cr", "Cr", "Cr", "Cr", "Cr", "Cr", "Cr", "Cr", "Cr", "Cr", "Cr", "Cr", "Cr", "Cr", "Cr", "Cr", "Cr", "Cr"], "cartesian_positions_angstrom": [[-2.664, -4.536, -15.586], [-4.589, -2.466, -15.586], [-5.154, -8.638, -15.509], [-7.111, -6.59, -15.517], [-6.471, -0.324, -15.535], [-4.111, -0.124, -14.869], [-6.678, -4.29, -14.699], [-2.175, -2.16, -14.717], [-4.696, -6.409, -14.637], [-2.769, -8.442, -14.587], [-6.131, -1.927, -13.922], [-6.758, -8.289, -13.799], [-2.379, -6.178, -13.763], [-4.258, -4.088, -13.642], [-4.905, -10.213, -13.594], [-3.674, -1.568, -13.175], [-2.022, -3.94, -13.102], [-6.798, -10.079, -13.054], [-6.304, -5.738, -12.926], [-8.799, -10.025, -12.782], [-4.547, -7.737, -12.243], [-7.954, -5.325, -12.054], [-1.382, -1.887, -11.98], [-5.095, -4.674, -11.957], [-4.158, -9.818, -11.919], [-8.034, -7.74, -11.804], [-5.293, -2.724, -11.747], [-4.829, 0.06, -10.261], [-4.73, -7.211, -10.204], [-4.79, -5.264, -10.137], [-7.977, -5.244, -10.081], [-4.715, -10.279, -10.042], [-4.832, -1.958, -10.044], [-1.59, -1.845, -10.043], [-7.973, -7.168, -9.981], [-6.385, -9.746, -9.253], [-3.2, -4.545, -9.248], [-3.201, -2.575, -9.235], [-6.39, -4.554, -9.211], [-6.331, -7.809, -9.216], [-3.196, -7.81, -9.143], [-3.145, -9.734, -9.107], [-6.412, -2.583, -9.118], [-3.193, -0.004, -7.389], [-3.196, -5.183, -7.37], [-6.356, -7.153, -7.368], [-6.381, -5.2, -7.359], [-3.193, -1.963, -7.37], [-3.196, -7.132, -7.328], [-6.364, -0.004, -7.314], [-6.388, -1.957, -7.3], [-4.787, -4.55, -6.448], [-1.602, -4.553, -6.447], [-4.793, -9.748, -6.437], [-7.951, -9.743, -6.43], [-7.96, -7.787, -6.446], [-4.778, -2.597, -6.431], [-4.782, -7.793, -6.423], [-1.613, -2.596, -6.423], [-1.596, -5.195, -4.602], [-7.968, -7.149, -4.602], [-4.782, -5.192, -4.601], [-4.784, -7.146, -4.59], [-7.965, -10.386, -4.596], [-4.78, -1.954, -4.594], [-4.788, -10.387, -4.599], [-1.599, -1.954, -4.59], [-3.188, -7.789, -3.682], [-3.188, -9.746, -3.682], [-6.377, -7.789, -3.682], [-6.377, -9.746, -3.682], [-6.377, -2.595, -3.682], [-6.377, -4.552, -3.682], [-3.188, -2.595, -3.682], [-3.188, -4.552, -3.682], [-6.377, -5.192, -1.841], [-6.377, -7.148, -1.841], [-3.188, -5.192, -1.841], [-3.188, -7.148, -1.841], [-6.377, -10.386, -1.841], [-3.188, -1.955, -1.841], [-3.188, -10.386, -1.841], [-6.377, -1.955, -1.841], [-7.971, -7.789, -0.92], [-7.971, -9.746, -0.92], [-4.783, -7.789, -0.92], [-4.783, -9.746, -0.92], [-4.783, -2.595, -0.92], [-4.783, -4.552, -0.92], [-1.594, -2.595, -0.92], [-1.594, -4.552, -0.92], [-4.783, -5.192, 0.92], [-4.783, -7.148, 0.92], [-1.594, -5.192, 0.92], [-7.971, -7.148, 0.92], [-4.783, -10.386, 0.92], [-1.594, -1.955, 0.92], [-7.971, -10.386, 0.92], [-4.783, -1.955, 0.92], [-6.377, -7.789, 1.841], [-6.377, -9.746, 1.841], [-3.188, -7.789, 1.841], [-3.188, -9.746, 1.841], [-3.188, -2.595, 1.841], [-3.188, -4.552, 1.841], [-6.377, -2.595, 1.841], [-6.377, -4.552, 1.841], [-3.188, -5.192, 3.682], [-3.188, -7.148, 3.682], [-6.377, -5.192, 3.682], [-6.377, -7.148, 3.682], [-3.188, -10.386, 3.682], [-6.377, -1.955, 3.682], [-6.377, -10.386, 3.682], [-3.188, -1.955, 3.682], [-4.8, -7.792, 4.602], [-4.78, -9.74, 4.618], [-7.956, -7.802, 4.579], [-7.973, -9.752, 4.597], [-1.594, -2.59, 4.574], [-1.58, -4.546, 4.567], [-4.79, -2.601, 4.62], [-4.793, -4.561, 4.616], [-7.908, -5.19, 6.379], [-1.606, -1.937, 6.372], [-4.785, -0.02, 6.426], [-7.917, -7.148, 6.422], [-4.814, -5.188, 6.47], [-1.599, -0.004, 6.472], [-4.835, -7.156, 6.479], [-4.823, -1.971, 6.494], [-3.17, -7.803, 7.207], [-3.149, -4.557, 7.195], [-3.165, -9.727, 7.366], [-6.4, -9.777, 7.368], [-3.167, -2.572, 7.393], [-6.39, -4.544, 7.44], [-6.466, -2.566, 7.394], [-6.41, -7.841, 7.449], [-2.847, -5.138, 8.968], [-3.018, -7.18, 9.008], [-3.396, -0.35, 9.158], [-0.683, -1.97, 9.2], [-9.289, -9.993, 9.286], [-6.442, -5.01, 9.409], [-6.476, -7.27, 9.493], [-2.355, -2.714, 9.837], [-4.581, -6.964, 9.882], [-4.242, -2.856, 10.0], [-5.95, -2.551, 10.563], [-8.322, -6.924, 10.55], [-1.458, -0.746, 10.695], [-6.436, -8.794, 10.725], [-4.268, -4.608, 10.8], [-1.74, -4.55, 11.411], [-4.226, -8.67, 11.525], [-5.441, -0.303, 11.579], [-6.162, -6.567, 11.596], [-3.585, -2.352, 11.738], [-8.197, -8.437, 12.382], [-3.123, -0.122, 12.444], [-1.246, -2.221, 12.433], [-3.772, -6.381, 12.422], [-5.756, -4.3, 12.446], [-7.809, -6.158, 13.28], [-3.914, -10.295, 13.3], [-3.316, -4.076, 13.31], [-5.846, -8.217, 13.308], [-5.26, -1.977, 13.328], [-7.364, -3.886, 14.18], [-3.49, -8.012, 14.171], [-2.84, -1.755, 14.238], [-5.408, -5.94, 14.189], [-7.948, -10.079, 14.209], [-6.861, -1.551, 15.076], [-3.064, -5.749, 15.061], [-5.587, -9.869, 15.087], [-4.957, -3.645, 15.067], [-7.5, -7.798, 15.068], [-3.22, -9.65, 15.966], [-2.579, -3.424, 15.951], [-5.153, -7.596, 15.954], [-4.49, -1.332, 15.962], [-7.063, -5.514, 15.942], [-2.773, -7.382, 16.845], [-2.107, -1.123, 16.866], [-4.679, -5.304, 16.832], [-7.224, -9.455, 16.849], [-6.601, -3.228, 16.799], [-2.302, -5.089, 17.667], [-4.859, -9.238, 17.739], [-4.209, -2.993, 17.693], [-6.755, -7.175, 17.757], [-6.15, -0.886, 17.723]]}}, {"contact_face": "(110)", "contact_strains_percent": [4.8, 1.5], "area_angstrom2": 66.2, "formula": "Cr76Ga56N56", "electron_barrier_eV": 0.87, "hole_barrier_eV": 2.28, "interface_energy_J_per_m2": 2.51, "rough_electron_barriers_at_the_semiconductors_upper_and_lower_faces_from_the_field_in_its_middle_eV": [1.27, 0.47], "k_mesh": [4, 4, 1], "largest_force_eV_per_angstrom": 0.099, "relaxation_settled": true, "thickest_mixed_layer_angstrom": 1.8, "contact_atoms": 76, "contact_atoms_over_3.6_angstrom_from_the_semiconductors": 40, "structure_from_the_learned_potential": {"lattice_angstrom": [[6.377, 0.0, 0.0], [0.0, 10.388, 0.0], [-3.019, -2.919, 33.314]], "species": ["Cr", "Cr", "Cr", "Cr", "Cr", "Cr", "Cr", "Cr", "Cr", "Cr", "Cr", "Cr", "Cr", "Cr", "Cr", "Cr", "Cr", "Cr", "Cr", "Cr", "Cr", "Cr", "N", "N", "N", "N", "Ga", "Ga", "Ga", "Ga", "Ga", "Ga", "Ga", "Ga", "N", "N", "N", "N", "N", "N", "N", "N", "Ga", "Ga", "Ga", "Ga", "Ga", "N", "Ga", "N", "Ga", "N", "Ga", "N", "Ga", "N", "Ga", "N", "Ga", "N", "Ga", "N", "Ga", "N", "Ga", "N", "Ga", "N", "Ga", "N", "Ga", "N", "Ga", "N", "Ga", "N", "Ga", "N", "Ga", "N", "Ga", "N", "Ga", "N", "Ga", "N", "Ga", "N", "Ga", "N", "Ga", "N", "Ga", "N", "Ga", "N", "Ga", "N", "Ga", "N", "Ga", "N", "Ga", "N", "Ga", "N", "Ga", "N", "Ga", "N", "Ga", "Ga", "Ga", "Ga", "N", "N", "N", "N", "N", "N", "N", "N", "Ga", "Ga", "Ga", "Ga", "Cr", "Ga", "Ga", "N", "N", "N", "N", "Cr", "Ga", "Cr", "Ga", "Cr", "Cr", "Cr", "Cr", "Cr", "Cr", "Cr", "Cr", "Cr", "Cr", "Cr", "Cr", "Cr", "Cr", "Cr", "Cr", "Cr", "Cr", "Cr", "Cr", "Cr", "Cr", "Cr", "Cr", "Cr", "Cr", "Cr", "Cr", "Cr", "Cr", "Cr", "Cr", "Cr", "Cr", "Cr", "Cr", "Cr", "Cr", "Cr", "Cr", "Cr", "Cr", "Cr", "Cr", "Cr", "Cr", "Cr", "Cr", "Cr", "Cr", "Cr"], "cartesian_positions_angstrom": [[3.116, 10.005, -12.826], [3.714, 2.479, -12.812], [0.229, 6.203, -12.789], [5.986, 3.339, -12.806], [2.622, 7.116, -12.751], [1.98, 4.311, -12.734], [0.731, 9.066, -12.712], [1.336, 1.487, -12.726], [5.413, 0.52, -12.719], [4.294, 5.273, -12.709], [4.872, 8.084, -12.692], [2.771, 8.725, -10.991], [0.677, 7.5, -10.951], [1.654, 2.913, -10.971], [6.36, 4.76, -10.846], [3.339, 1.076, -10.856], [4.075, 3.993, -10.823], [5.604, 1.808, -10.819], [2.207, 5.743, -10.71], [1.135, 10.437, -10.693], [5.012, 9.62, -10.631], [4.724, 6.541, -10.599], [3.082, 10.115, -9.546], [6.15, 0.379, -9.417], [0.139, 6.038, -9.404], [3.521, 5.473, -9.349], [0.134, 3.003, -9.038], [3.126, 2.703, -9.026], [3.221, 7.689, -8.993], [6.021, 8.048, -8.951], [3.16, 10.3, -7.515], [6.334, 10.454, -7.468], [0.044, 5.322, -7.437], [3.261, 5.18, -7.408], [3.194, 3.243, -7.247], [3.172, 8.354, -7.241], [0.012, 3.339, -7.234], [6.353, 8.487, -7.194], [1.588, 0.638, -6.559], [4.727, 0.639, -6.538], [1.646, 5.836, -6.498], [4.825, 5.846, -6.467], [4.789, 2.585, -6.403], [1.6, 2.586, -6.385], [1.575, 7.773, -6.37], [4.768, 7.778, -6.323], [4.775, 0.017, -4.617], [4.777, 8.454, -4.556], [4.791, 5.185, -4.594], [4.784, 3.232, -4.594], [1.593, 0.008, -4.623], [1.592, 8.442, -4.582], [1.599, 5.193, -4.605], [1.595, 3.238, -4.586], [3.188, 7.792, -3.682], [3.188, 5.836, -3.682], [3.188, 2.599, -3.682], [3.188, 0.642, -3.682], [6.377, 7.792, -3.682], [6.377, 5.836, -3.682], [6.377, 2.599, -3.682], [6.377, 0.642, -3.682], [6.377, 0.002, -1.841], [6.377, 8.433, -1.841], [6.377, 5.196, -1.841], [6.377, 3.239, -1.841], [3.188, 0.002, -1.841], [3.188, 8.433, -1.841], [3.188, 5.196, -1.841], [3.188, 3.239, -1.841], [4.783, 7.792, -0.92], [4.783, 5.836, -0.92], [4.783, 2.599, -0.92], [4.783, 0.642, -0.92], [1.594, 7.792, -0.92], [1.594, 5.836, -0.92], [1.594, 2.599, -0.92], [1.594, 0.642, -0.92], [1.594, 0.002, 0.92], [1.594, 8.433, 0.92], [1.594, 5.196, 0.92], [1.594, 3.239, 0.92], [4.783, 0.002, 0.92], [4.783, 8.433, 0.92], [4.783, 5.196, 0.92], [4.783, 3.239, 0.92], [6.377, 7.792, 1.841], [6.377, 5.836, 1.841], [6.377, 2.599, 1.841], [6.377, 0.642, 1.841], [3.188, 7.792, 1.841], [3.188, 5.836, 1.841], [3.188, 2.599, 1.841], [3.188, 0.642, 1.841], [3.188, 0.002, 3.682], [3.188, 8.433, 3.682], [3.188, 5.196, 3.682], [3.188, 3.239, 3.682], [6.377, 0.002, 3.682], [6.377, 8.433, 3.682], [6.377, 5.196, 3.682], [6.377, 3.239, 3.682], [1.59, 7.791, 4.606], [1.592, 5.844, 4.555], [1.6, 2.616, 4.612], [1.589, 0.658, 4.568], [4.772, 7.78, 4.603], [4.779, 5.828, 4.587], [4.798, 2.606, 4.619], [4.789, 0.647, 4.595], [1.609, 10.393, 6.353], [1.508, 5.214, 6.37], [4.788, 10.379, 6.407], [4.848, 5.202, 6.436], [4.717, 8.442, 6.466], [1.635, 3.259, 6.492], [4.89, 3.246, 6.502], [1.561, 8.453, 6.508], [3.164, 5.833, 7.178], [3.207, 0.774, 7.183], [6.377, 5.853, 7.3], [0.009, 0.633, 7.328], [6.296, 7.708, 7.375], [3.277, 2.728, 7.391], [3.151, 7.788, 7.421], [0.093, 2.607, 7.483], [0.317, 10.067, 8.884], [2.826, 5.377, 8.915], [2.836, 0.379, 8.94], [5.889, 8.449, 9.214], [3.475, 3.282, 9.373], [0.418, 2.68, 9.414], [3.048, 7.846, 9.424], [0.892, 0.986, 10.531], [6.254, 5.64, 10.543], [1.643, 3.6, 10.593], [4.893, 10.454, 10.603], [4.514, 7.61, 10.621], [5.447, 2.913, 10.654], [2.582, 9.288, 10.73], [2.234, 6.667, 10.811], [3.228, 1.97, 10.807], [0.436, 8.418, 10.822], [3.896, 4.633, 10.886], [4.726, 8.9, 12.617], [1.211, 2.379, 12.636], [4.229, 6.107, 12.647], [2.948, 0.454, 12.645], [1.818, 5.176, 12.653], [5.314, 1.438, 12.659], [0.63, 9.939, 12.656], [5.924, 4.19, 12.662], [2.472, 7.986, 12.686], [0.137, 7.072, 12.701], [3.553, 3.314, 12.715], [5.011, 10.38, 14.617], [0.951, 0.931, 14.625], [5.596, 2.818, 14.606], [3.262, 1.869, 14.628], [1.549, 3.763, 14.623], [6.2, 5.651, 14.636], [3.871, 4.711, 14.645], [2.16, 6.583, 14.64], [0.393, 8.488, 14.608], [4.458, 7.536, 14.622], [2.706, 9.437, 14.606], [5.307, 1.398, 16.601], [1.248, 2.352, 16.6], [5.906, 4.235, 16.615], [3.584, 3.288, 16.61], [1.843, 5.177, 16.621], [0.099, 7.066, 16.604], [4.166, 6.121, 16.619], [2.416, 8.009, 16.6], [0.678, 9.903, 16.595], [4.736, 8.957, 16.592], [2.985, 0.458, 16.595], [5.626, 2.823, 18.591], [1.564, 3.765, 18.586], [6.186, 5.65, 18.596], [3.878, 4.707, 18.596], [2.131, 6.591, 18.58], [0.382, 8.492, 18.578], [4.425, 7.537, 18.585], [2.713, 9.426, 18.574], [0.956, 0.933, 18.575], [5.02, 10.374, 18.554], [3.285, 1.87, 18.579]]}, "structure_relaxed_in_r2scan": {"lattice_angstrom": [[6.377, 0.0, 0.0], [0.0, 10.388, 0.0], [-3.129, -2.969, 33.245]], "species": ["Cr", "Cr", "Cr", "Cr", "Cr", "Cr", "Cr", "Cr", "Cr", "Cr", "Cr", "Cr", "Cr", "Cr", "Cr", "Cr", "Cr", "Cr", "Cr", "Cr", "Cr", "Cr", "N", "N", "N", "N", "Ga", "Ga", "Ga", "Ga", "Ga", "Ga", "Ga", "Ga", "N", "N", "N", "N", "N", "N", "N", "N", "Ga", "Ga", "Ga", "Ga", "Ga", "N", "Ga", "N", "Ga", "N", "Ga", "N", "Ga", "N", "Ga", "N", "Ga", "N", "Ga", "N", "Ga", "N", "Ga", "N", "Ga", "N", "Ga", "N", "Ga", "N", "Ga", "N", "Ga", "N", "Ga", "N", "Ga", "N", "Ga", "N", "Ga", "N", "Ga", "N", "Ga", "N", "Ga", "N", "Ga", "N", "Ga", "N", "Ga", "N", "Ga", "N", "Ga", "N", "Ga", "N", "Ga", "N", "Ga", "N", "Ga", "N", "Ga", "N", "Ga", "Ga", "Ga", "Ga", "N", "N", "N", "N", "N", "N", "N", "N", "Ga", "Ga", "Ga", "Ga", "Cr", "Ga", "Ga", "N", "N", "N", "N", "Cr", "Ga", "Cr", "Ga", "Cr", "Cr", "Cr", "Cr", "Cr", "Cr", "Cr", "Cr", "Cr", "Cr", "Cr", "Cr", "Cr", "Cr", "Cr", "Cr", "Cr", "Cr", "Cr", "Cr", "Cr", "Cr", "Cr", "Cr", "Cr", "Cr", "Cr", "Cr", "Cr", "Cr", "Cr", "Cr", "Cr", "Cr", "Cr", "Cr", "Cr", "Cr", "Cr", "Cr", "Cr", "Cr", "Cr", "Cr", "Cr", "Cr", "Cr", "Cr", "Cr", "Cr", "Cr"], "cartesian_positions_angstrom": [[3.172, 10.054, -12.804], [3.752, 2.519, -12.818], [0.29, 6.227, -12.768], [6.048, 3.391, -12.803], [2.664, 7.165, -12.743], [2.042, 4.367, -12.767], [0.825, 9.093, -12.709], [1.371, 1.521, -12.747], [5.467, 0.573, -12.712], [4.361, 5.305, -12.698], [4.938, 8.13, -12.679], [2.863, 8.839, -10.912], [0.746, 7.518, -10.891], [1.714, 2.985, -10.978], [6.445, 4.845, -10.835], [3.37, 1.083, -10.873], [4.11, 4.014, -10.8], [5.603, 1.904, -10.809], [2.289, 5.791, -10.787], [1.164, 10.503, -10.752], [5.172, 9.709, -10.683], [4.73, 6.6, -10.646], [3.158, 10.2, -9.501], [6.218, 0.513, -9.403], [0.073, 6.059, -9.358], [3.542, 5.487, -9.352], [0.291, 2.999, -9.044], [3.117, 2.697, -9.039], [3.121, 7.59, -8.99], [5.948, 8.039, -8.961], [3.177, 10.288, -7.516], [6.351, 10.476, -7.48], [0.026, 5.322, -7.443], [3.254, 5.176, -7.409], [3.206, 3.251, -7.234], [3.162, 8.35, -7.237], [0.022, 3.343, -7.224], [6.327, 8.512, -7.197], [1.606, 0.65, -6.54], [4.741, 0.644, -6.525], [1.633, 5.851, -6.493], [4.813, 5.853, -6.453], [4.802, 2.593, -6.415], [1.61, 2.602, -6.379], [1.552, 7.792, -6.381], [4.755, 7.789, -6.325], [4.777, 0.021, -4.632], [4.776, 8.458, -4.544], [4.79, 5.185, -4.603], [4.786, 3.234, -4.585], [1.595, 0.012, -4.637], [1.589, 8.445, -4.574], [1.596, 5.199, -4.619], [1.597, 3.246, -4.568], [3.188, 7.792, -3.682], [3.188, 5.836, -3.682], [3.188, 2.599, -3.682], [3.188, 0.642, -3.682], [6.377, 7.792, -3.682], [6.377, 5.836, -3.682], [6.377, 2.599, -3.682], [6.377, 0.642, -3.682], [6.377, 0.002, -1.841], [6.377, 8.433, -1.841], [6.377, 5.196, -1.841], [6.377, 3.239, -1.841], [3.188, 0.002, -1.841], [3.188, 8.433, -1.841], [3.188, 5.196, -1.841], [3.188, 3.239, -1.841], [4.783, 7.792, -0.92], [4.783, 5.836, -0.92], [4.783, 2.599, -0.92], [4.783, 0.642, -0.92], [1.594, 7.792, -0.92], [1.594, 5.836, -0.92], [1.594, 2.599, -0.92], [1.594, 0.642, -0.92], [1.594, 0.002, 0.92], [1.594, 8.433, 0.92], [1.594, 5.196, 0.92], [1.594, 3.239, 0.92], [4.783, 0.002, 0.92], [4.783, 8.433, 0.92], [4.783, 5.196, 0.92], [4.783, 3.239, 0.92], [6.377, 7.792, 1.841], [6.377, 5.836, 1.841], [6.377, 2.599, 1.841], [6.377, 0.642, 1.841], [3.188, 7.792, 1.841], [3.188, 5.836, 1.841], [3.188, 2.599, 1.841], [3.188, 0.642, 1.841], [3.188, 0.002, 3.682], [3.188, 8.433, 3.682], [3.188, 5.196, 3.682], [3.188, 3.239, 3.682], [6.377, 0.002, 3.682], [6.377, 8.433, 3.682], [6.377, 5.196, 3.682], [6.377, 3.239, 3.682], [1.596, 7.789, 4.607], [1.594, 5.844, 4.544], [1.598, 2.612, 4.622], [1.59, 0.656, 4.564], [4.77, 7.78, 4.61], [4.778, 5.83, 4.58], [4.796, 2.608, 4.632], [4.786, 0.649, 4.587], [1.616, 10.392, 6.364], [1.516, 5.213, 6.373], [4.778, 10.381, 6.412], [4.84, 5.207, 6.453], [4.726, 8.442, 6.459], [1.628, 3.259, 6.482], [4.872, 3.252, 6.501], [1.586, 8.45, 6.47], [3.16, 5.838, 7.199], [3.2, 0.756, 7.203], [6.385, 5.852, 7.293], [0.004, 0.665, 7.291], [6.329, 7.706, 7.322], [3.262, 2.713, 7.403], [3.159, 7.781, 7.435], [0.082, 2.63, 7.495], [0.277, 10.125, 8.855], [2.795, 5.316, 8.94], [2.781, 0.372, 8.988], [6.096, 8.477, 9.12], [3.379, 3.29, 9.354], [0.389, 2.68, 9.436], [3.059, 7.905, 9.425], [0.86, 0.988, 10.588], [6.231, 5.633, 10.595], [1.577, 3.64, 10.614], [4.871, 10.438, 10.665], [4.407, 7.492, 10.691], [5.452, 2.902, 10.724], [2.569, 9.249, 10.771], [2.181, 6.67, 10.806], [3.197, 1.983, 10.815], [0.368, 8.42, 10.827], [3.869, 4.592, 10.921], [4.668, 8.909, 12.671], [1.186, 2.373, 12.685], [4.172, 6.107, 12.691], [2.924, 0.432, 12.681], [1.763, 5.167, 12.686], [5.266, 1.445, 12.681], [0.571, 9.912, 12.672], [5.874, 4.198, 12.699], [2.382, 7.983, 12.719], [0.074, 7.055, 12.741], [3.494, 3.285, 12.748], [4.96, 10.374, 14.645], [0.905, 0.923, 14.625], [5.55, 2.814, 14.632], [3.221, 1.857, 14.651], [1.496, 3.742, 14.642], [6.141, 5.635, 14.68], [3.819, 4.698, 14.664], [2.092, 6.57, 14.657], [0.327, 8.47, 14.627], [4.394, 7.538, 14.638], [2.636, 9.428, 14.628], [5.257, 1.384, 16.584], [1.203, 2.344, 16.585], [5.856, 4.226, 16.598], [3.537, 3.279, 16.59], [1.796, 5.17, 16.623], [0.038, 7.053, 16.59], [4.103, 6.108, 16.611], [2.353, 7.999, 16.583], [0.619, 9.896, 16.578], [4.674, 8.947, 16.574], [2.931, 0.45, 16.582], [5.576, 2.816, 18.559], [1.519, 3.757, 18.548], [6.133, 5.648, 18.555], [3.838, 4.698, 18.556], [2.075, 6.583, 18.546], [0.322, 8.496, 18.535], [4.369, 7.53, 18.55], [2.644, 9.417, 18.522], [0.907, 0.927, 18.522], [4.962, 10.37, 18.513], [3.234, 1.856, 18.546]]}}, {"contact_face": "(211)", "contact_strains_percent": [-1.6, -1.9], "area_angstrom2": 66.2, "formula": "Cr74Ga55N56", "electron_barrier_eV": 0.89, "hole_barrier_eV": 2.26, "interface_energy_J_per_m2": 2.5, "rough_electron_barriers_at_the_semiconductors_upper_and_lower_faces_from_the_field_in_its_middle_eV": [1.28, 0.5], "k_mesh": [4, 4, 1], "largest_force_eV_per_angstrom": 0.1, "relaxation_settled": true, "thickest_mixed_layer_angstrom": 1.2, "contact_atoms": 74, "contact_atoms_over_3.6_angstrom_from_the_semiconductors": 36, "structure_from_the_learned_potential": {"lattice_angstrom": [[6.377, 5.194, 0.0], [-6.377, 5.194, 0.0], [0.675, 3.604, 31.751]], "species": ["Cr", "Cr", "Cr", "Cr", "Cr", "Cr", "Cr", "Cr", "Cr", "Cr", "Cr", "Cr", "Cr", "Cr", "Cr", "Cr", "Ga", "Cr", "Cr", "Cr", "N", "Ga", "N", "N", "Ga", "Ga", "Cr", "N", "Ga", "N", "Ga", "N", "Ga", "N", "N", "Ga", "N", "N", "Ga", "N", "Ga", "N", "Ga", "Ga", "Ga", "N", "Ga", "N", "Ga", "N", "Ga", "N", "Ga", "N", "Ga", "N", "Ga", "N", "Ga", "N", "Ga", "N", "Ga", "N", "Ga", "N", "Ga", "N", "Ga", "N", "Ga", "N", "Ga", "N", "Ga", "N", "Ga", "N", "Ga", "N", "Ga", "N", "Ga", "N", "Ga", "N", "Ga", "N", "Ga", "N", "Ga", "N", "Ga", "N", "Ga", "N", "Ga", "N", "Ga", "N", "Ga", "N", "Ga", "N", "Ga", "N", "Ga", "N", "Ga", "Ga", "N", "N", "N", "N", "Ga", "Ga", "N", "Ga", "Ga", "N", "N", "Ga", "Ga", "N", "Ga", "Cr", "Ga", "Ga", "N", "N", "N", "Cr", "Cr", "Cr", "Cr", "N", "Cr", "Cr", "Cr", "Cr", "Cr", "Cr", "Cr", "Cr", "Cr", "Cr", "Cr", "Cr", "Cr", "Cr", "Cr", "Cr", "Cr", "Cr", "Cr", "Cr", "Cr", "Cr", "Cr", "Cr", "Cr", "Cr", "Cr", "Cr", "Cr", "Cr", "Cr", "Cr", "Cr", "Cr", "Cr", "Cr", "Cr", "Cr", "Cr", "Cr", "Cr", "Cr", "Cr", "Cr", "Cr", "Cr", "Cr", "Cr", "Cr"], "cartesian_positions_angstrom": [[2.146, 3.976, -12.671], [3.055, 6.224, -12.602], [-0.575, 7.695, -12.572], [-1.506, 5.436, -12.524], [-2.385, 3.184, -12.514], [1.263, 1.712, -12.494], [0.322, 9.935, -12.471], [-0.347, 3.169, -11.492], [4.212, 3.977, -11.431], [1.537, 7.705, -11.359], [0.678, 5.428, -11.327], [-2.952, 6.891, -11.304], [-3.878, 4.56, -11.29], [5.14, 6.179, -11.191], [2.794, 5.59, -10.384], [-0.877, 7.059, -10.394], [1.767, 3.344, -10.333], [-1.66, 4.796, -10.261], [-5.116, 6.117, -10.216], [-0.021, 9.262, -10.212], [-3.387, 5.614, -9.641], [-3.017, 2.8, -9.442], [-0.32, 0.581, -9.245], [-0.261, 5.678, -9.241], [-2.475, 8.391, -9.115], [-0.344, 2.643, -9.103], [0.821, 7.19, -8.942], [2.561, 6.2, -8.787], [-3.216, 5.206, -7.491], [0.1, 8.362, -7.436], [-0.045, 10.331, -7.397], [-3.173, 3.28, -7.42], [-0.041, 5.148, -7.303], [3.285, 3.304, -7.322], [-0.012, 3.22, -7.314], [3.133, 5.256, -7.208], [-4.796, 5.832, -6.547], [-1.652, 5.837, -6.496], [1.63, 2.584, -6.495], [4.786, 5.838, -6.426], [-1.509, 7.774, -6.432], [1.514, 5.83, -6.341], [-1.624, 2.604, -6.414], [1.656, 7.81, -6.392], [1.58, 5.162, -4.536], [1.603, 3.209, -4.638], [-1.61, 5.202, -4.603], [-1.599, 3.246, -4.601], [4.789, 5.188, -4.574], [-1.577, 8.427, -4.612], [-4.779, 5.22, -4.623], [1.602, 8.46, -4.593], [0.0, 2.599, -3.682], [0.0, 0.642, -3.682], [-3.188, 2.599, -3.682], [3.188, 5.836, -3.682], [3.188, 2.599, -3.682], [-3.188, 5.836, -3.682], [0.0, 7.792, -3.682], [0.0, 5.836, -3.682], [3.188, 5.196, -1.841], [3.188, 3.239, -1.841], [0.0, 5.196, -1.841], [0.0, 3.239, -1.841], [0.0, 0.002, -1.841], [0.0, 8.433, -1.841], [-3.188, 5.196, -1.841], [-3.188, 3.239, -1.841], [1.594, 2.599, -0.92], [-4.783, 5.836, -0.92], [-1.594, 2.599, -0.92], [4.783, 5.836, -0.92], [-1.594, 7.792, -0.92], [-1.594, 5.836, -0.92], [1.594, 7.792, -0.92], [1.594, 5.836, -0.92], [4.783, 5.196, 0.92], [-1.594, 8.433, 0.92], [1.594, 5.196, 0.92], [1.594, 3.239, 0.92], [-4.783, 5.196, 0.92], [1.594, 8.433, 0.92], [-1.594, 5.196, 0.92], [-1.594, 3.239, 0.92], [3.188, 2.599, 1.841], [-3.188, 5.836, 1.841], [0.0, 2.599, 1.841], [0.0, 0.642, 1.841], [0.0, 7.792, 1.841], [0.0, 5.836, 1.841], [-3.188, 2.599, 1.841], [3.188, 5.836, 1.841], [0.0, 0.002, 3.682], [0.0, 8.433, 3.682], [3.188, 5.196, 3.682], [3.188, 3.239, 3.682], [-3.188, 5.196, 3.682], [-3.188, 3.239, 3.682], [0.0, 5.196, 3.682], [0.0, 3.239, 3.682], [-1.603, 7.811, 4.581], [-1.61, 5.851, 4.551], [1.596, 2.578, 4.582], [-4.791, 5.823, 4.659], [1.596, 7.803, 4.584], [1.609, 5.848, 4.549], [-1.586, 2.58, 4.594], [4.792, 5.827, 4.673], [-1.633, 5.183, 6.342], [1.638, 5.189, 6.349], [1.604, 8.454, 6.428], [-1.663, 8.481, 6.424], [1.616, 3.232, 6.424], [-1.561, 3.225, 6.464], [-4.756, 5.201, 6.529], [4.753, 5.234, 6.558], [0.001, 5.936, 7.015], [-0.052, 7.866, 7.296], [3.192, 7.807, 7.356], [3.118, 5.856, 7.392], [-3.131, 5.807, 7.391], [-3.199, 7.754, 7.374], [0.05, 2.713, 7.436], [0.031, 0.592, 7.642], [-0.057, 5.602, 8.834], [0.06, 9.694, 9.128], [-2.644, 5.336, 9.317], [2.525, 5.79, 9.326], [3.022, 2.838, 9.368], [1.54, 8.773, 9.435], [-1.57, 2.156, 9.556], [0.196, 1.68, 9.673], [1.294, 3.618, 9.819], [-3.196, 2.946, 9.928], [-1.509, 7.644, 9.941], [5.014, 4.387, 10.194], [0.799, 7.609, 10.853], [-3.82, 6.872, 10.942], [-4.683, 4.801, 10.954], [4.433, 6.076, 10.989], [3.355, 3.949, 10.999], [-1.081, 3.259, 11.062], [-0.212, 5.416, 11.108], [-0.715, 9.15, 12.016], [1.924, 5.427, 12.122], [-2.627, 4.699, 12.131], [1.025, 3.181, 12.124], [-1.69, 6.917, 12.128], [2.834, 7.635, 12.147], [0.168, 1.004, 12.17], [3.166, 3.183, 13.284], [4.074, 5.411, 13.312], [0.424, 6.926, 13.325], [-1.401, 2.443, 13.31], [1.332, 9.117, 13.286], [-0.493, 4.695, 13.354], [-4.119, 6.163, 13.338], [1.629, 4.656, 14.468], [2.545, 6.884, 14.49], [-1.096, 8.368, 14.47], [-2.923, 3.916, 14.477], [-0.195, 0.2, 14.477], [-2.013, 6.154, 14.512], [0.732, 2.44, 14.517], [0.11, 6.137, 15.683], [1.018, 8.363, 15.673], [3.755, 4.637, 15.657], [-4.447, 5.388, 15.667], [-1.71, 1.68, 15.679], [2.849, 2.429, 15.694], [-0.801, 3.904, 15.668], [-1.411, 7.599, 16.872], [-0.507, 9.824, 16.835], [2.228, 6.092, 16.813], [0.414, 1.678, 16.859], [-3.242, 3.144, 16.836], [1.324, 3.905, 16.87], [-2.331, 5.37, 16.853], [3.444, 3.873, 18.062], [4.342, 6.09, 18.009], [0.711, 7.584, 18.035], [-1.092, 3.164, 18.05], [-4.784, 4.633, 18.036], [-0.2, 5.337, 18.024], [-3.852, 6.862, 18.037]]}, "structure_relaxed_in_r2scan": {"lattice_angstrom": [[6.377, 5.194, 0.0], [-6.377, 5.194, 0.0], [0.698, 3.727, 31.77]], "species": ["Cr", "Cr", "Cr", "Cr", "Cr", "Cr", "Cr", "Cr", "Cr", "Cr", "Cr", "Cr", "Cr", "Cr", "Cr", "Cr", "Ga", "Cr", "Cr", "Cr", "N", "Ga", "N", "N", "Ga", "Ga", "Cr", "N", "Ga", "N", "Ga", "N", "Ga", "N", "N", "Ga", "N", "N", "Ga", "N", "Ga", "N", "Ga", "Ga", "Ga", "N", "Ga", "N", "Ga", "N", "Ga", "N", "Ga", "N", "Ga", "N", "Ga", "N", "Ga", "N", "Ga", "N", "Ga", "N", "Ga", "N", "Ga", "N", "Ga", "N", "Ga", "N", "Ga", "N", "Ga", "N", "Ga", "N", "Ga", "N", "Ga", "N", "Ga", "N", "Ga", "N", "Ga", "N", "Ga", "N", "Ga", "N", "Ga", "N", "Ga", "N", "Ga", "N", "Ga", "N", "Ga", "N", "Ga", "N", "Ga", "N", "Ga", "N", "Ga", "Ga", "N", "N", "N", "N", "Ga", "Ga", "N", "Ga", "Ga", "N", "N", "Ga", "Ga", "N", "Ga", "Cr", "Ga", "Ga", "N", "N", "N", "Cr", "Cr", "Cr", "Cr", "N", "Cr", "Cr", "Cr", "Cr", "Cr", "Cr", "Cr", "Cr", "Cr", "Cr", "Cr", "Cr", "Cr", "Cr", "Cr", "Cr", "Cr", "Cr", "Cr", "Cr", "Cr", "Cr", "Cr", "Cr", "Cr", "Cr", "Cr", "Cr", "Cr", "Cr", "Cr", "Cr", "Cr", "Cr", "Cr", "Cr", "Cr", "Cr", "Cr", "Cr", "Cr", "Cr", "Cr", "Cr", "Cr", "Cr", "Cr", "Cr", "Cr"], "cartesian_positions_angstrom": [[2.12, 3.76, -12.669], [3.042, 6.019, -12.562], [-0.605, 7.487, -12.549], [-1.551, 5.247, -12.547], [-2.425, 2.969, -12.506], [1.233, 1.505, -12.497], [0.265, 9.74, -12.46], [-0.376, 2.973, -11.521], [4.173, 3.769, -11.41], [1.434, 7.517, -11.35], [0.622, 5.248, -11.276], [-3.009, 6.685, -11.327], [-3.949, 4.37, -11.237], [5.197, 5.914, -11.211], [2.766, 5.395, -10.407], [-1.021, 6.891, -10.38], [1.737, 3.154, -10.334], [-1.696, 4.561, -10.269], [-5.132, 5.939, -10.157], [-0.045, 9.008, -9.936], [-3.371, 5.497, -9.606], [-3.047, 2.759, -9.297], [-0.395, 0.5, -9.248], [-0.266, 5.48, -9.311], [-2.532, 8.345, -9.095], [-0.394, 2.556, -9.095], [0.86, 6.994, -9.132], [2.703, 6.177, -8.816], [-3.207, 5.194, -7.487], [0.094, 8.38, -7.493], [-0.047, 10.342, -7.376], [-3.164, 3.285, -7.316], [-0.043, 5.113, -7.349], [3.264, 3.307, -7.281], [-0.004, 3.183, -7.296], [3.141, 5.257, -7.206], [-4.789, 5.822, -6.525], [-1.63, 5.84, -6.502], [1.629, 2.573, -6.474], [4.787, 5.838, -6.396], [-1.5, 7.78, -6.458], [1.501, 5.828, -6.358], [-1.611, 2.603, -6.386], [1.624, 7.81, -6.434], [1.577, 5.171, -4.555], [1.601, 3.216, -4.617], [-1.605, 5.209, -4.616], [-1.596, 3.256, -4.573], [4.789, 5.18, -4.572], [-1.571, 8.421, -4.609], [-4.778, 5.206, -4.625], [1.593, 8.446, -4.599], [0.0, 2.599, -3.682], [0.0, 0.642, -3.682], [-3.188, 2.599, -3.682], [3.188, 5.836, -3.682], [3.188, 2.599, -3.682], [-3.188, 5.836, -3.682], [0.0, 7.792, -3.682], [0.0, 5.836, -3.682], [3.188, 5.196, -1.841], [3.188, 3.239, -1.841], [0.0, 5.196, -1.841], [0.0, 3.239, -1.841], [0.0, 0.002, -1.841], [0.0, 8.433, -1.841], [-3.188, 5.196, -1.841], [-3.188, 3.239, -1.841], [1.594, 2.599, -0.92], [-4.783, 5.836, -0.92], [-1.594, 2.599, -0.92], [4.783, 5.836, -0.92], [-1.594, 7.792, -0.92], [-1.594, 5.836, -0.92], [1.594, 7.792, -0.92], [1.594, 5.836, -0.92], [4.783, 5.196, 0.92], [-1.594, 8.433, 0.92], [1.594, 5.196, 0.92], [1.594, 3.239, 0.92], [-4.783, 5.196, 0.92], [1.594, 8.433, 0.92], [-1.594, 5.196, 0.92], [-1.594, 3.239, 0.92], [3.188, 2.599, 1.841], [-3.188, 5.836, 1.841], [0.0, 2.599, 1.841], [0.0, 0.642, 1.841], [0.0, 7.792, 1.841], [0.0, 5.836, 1.841], [-3.188, 2.599, 1.841], [3.188, 5.836, 1.841], [0.0, 0.002, 3.682], [0.0, 8.433, 3.682], [3.188, 5.196, 3.682], [3.188, 3.239, 3.682], [-3.188, 5.196, 3.682], [-3.188, 3.239, 3.682], [0.0, 5.196, 3.682], [0.0, 3.239, 3.682], [-1.605, 7.813, 4.595], [-1.607, 5.856, 4.535], [1.595, 2.584, 4.599], [-4.796, 5.829, 4.644], [1.598, 7.802, 4.599], [1.607, 5.849, 4.537], [-1.586, 2.582, 4.614], [4.795, 5.828, 4.662], [-1.636, 5.198, 6.339], [1.643, 5.203, 6.352], [1.608, 8.448, 6.415], [-1.671, 8.468, 6.419], [1.618, 3.242, 6.422], [-1.552, 3.238, 6.454], [-4.774, 5.185, 6.528], [4.764, 5.215, 6.565], [0.001, 5.927, 7.037], [-0.045, 7.873, 7.323], [3.2, 7.843, 7.412], [3.133, 5.862, 7.373], [-3.151, 5.816, 7.353], [-3.208, 7.749, 7.394], [0.048, 2.796, 7.477], [0.031, 0.479, 7.728], [-0.115, 5.545, 8.858], [0.023, 9.554, 9.202], [-2.71, 5.233, 9.286], [2.52, 5.727, 9.303], [2.927, 2.734, 9.395], [1.468, 8.605, 9.524], [-1.538, 2.103, 9.607], [0.182, 1.556, 9.587], [1.237, 3.624, 9.921], [-3.203, 2.867, 9.949], [-1.559, 7.543, 9.981], [4.942, 4.283, 10.221], [0.786, 7.525, 10.953], [-3.874, 6.791, 10.964], [-4.701, 4.745, 10.989], [4.439, 6.001, 11.018], [3.283, 3.886, 11.004], [-1.094, 3.175, 11.128], [-0.226, 5.349, 11.145], [-0.738, 9.036, 12.042], [1.891, 5.346, 12.172], [-2.639, 4.604, 12.175], [1.005, 3.082, 12.183], [-1.742, 6.822, 12.167], [2.816, 7.556, 12.21], [0.132, 0.905, 12.18], [3.147, 3.095, 13.332], [4.049, 5.323, 13.34], [0.397, 6.833, 13.376], [-1.418, 2.341, 13.366], [1.307, 9.034, 13.336], [-0.515, 4.61, 13.401], [-4.145, 6.076, 13.388], [1.612, 4.567, 14.506], [2.53, 6.798, 14.525], [-1.12, 8.278, 14.504], [-2.937, 3.836, 14.515], [-0.215, 0.105, 14.513], [-2.035, 6.058, 14.541], [0.712, 2.349, 14.534], [0.1, 6.052, 15.717], [1.007, 8.277, 15.706], [3.741, 4.548, 15.686], [-4.468, 5.305, 15.705], [-1.725, 1.597, 15.704], [2.834, 2.354, 15.734], [-0.814, 3.816, 15.702], [-1.427, 7.511, 16.895], [-0.521, 9.742, 16.881], [2.217, 6.01, 16.851], [0.403, 1.588, 16.876], [-3.25, 3.073, 16.86], [1.313, 3.819, 16.897], [-2.35, 5.295, 16.873], [3.432, 3.786, 18.102], [4.33, 6.014, 18.014], [0.695, 7.506, 18.046], [-1.108, 3.072, 18.058], [-4.787, 4.547, 18.061], [-0.224, 5.255, 18.037], [-3.861, 6.765, 18.063]]}}, {"contact_face": "(211)", "contact_strains_percent": [0.2, -3.7], "area_angstrom2": 66.2, "formula": "Cr74Ga64N64", "electron_barrier_eV": 0.8, "hole_barrier_eV": 2.35, "interface_energy_J_per_m2": 2.56, "rough_electron_barriers_at_the_semiconductors_upper_and_lower_faces_from_the_field_in_its_middle_eV": [0.51, 1.09], "k_mesh": [4, 4, 1], "largest_force_eV_per_angstrom": 0.111, "relaxation_settled": true, "thickest_mixed_layer_angstrom": 0.8, "contact_atoms": 74, "contact_atoms_over_3.6_angstrom_from_the_semiconductors": 40, "structure_from_the_learned_potential": {"lattice_angstrom": [[3.188, 5.194, 0.0], [-9.565, 5.194, 0.0], [1.91, 0.904, 35.062]], "species": ["Cr", "Cr", "Cr", "Cr", "Cr", "Cr", "Cr", "Cr", "Cr", "Cr", "Cr", "Cr", "Cr", "Cr", "Cr", "Cr", "Cr", "Cr", "Cr", "Cr", "Cr", "N", "Cr", "Ga", "Ga", "N", "N", "N", "Ga", "Ga", "Ga", "N", "N", "Ga", "N", "Ga", "Ga", "N", "N", "Ga", "N", "Ga", "Ga", "Ga", "N", "N", "Ga", "N", "N", "Ga", "Ga", "N", "N", "Ga", "N", "N", "N", "N", "Ga", "Ga", "Ga", "Ga", "Ga", "N", "Ga", "N", "Ga", "N", "Ga", "N", "Ga", "N", "Ga", "N", "Ga", "N", "Ga", "N", "Ga", "N", "Ga", "N", "Ga", "N", "Ga", "N", "Ga", "N", "Ga", "N", "Ga", "N", "Ga", "N", "Ga", "N", "Ga", "N", "Ga", "N", "Ga", "N", "Ga", "N", "Ga", "N", "Ga", "N", "Ga", "N", "Ga", "N", "Ga", "N", "Ga", "N", "Ga", "N", "Ga", "N", "Ga", "N", "Ga", "N", "Ga", "N", "Ga", "Ga", "Ga", "N", "N", "N", "Ga", "N", "N", "N", "Ga", "Ga", "N", "Ga", "Ga", "N", "Ga", "Ga", "N", "N", "Ga", "N", "N", "Ga", "Cr", "Cr", "Cr", "Cr", "Cr", "Cr", "Cr", "Cr", "Cr", "Cr", "Cr", "Cr", "Cr", "Cr", "Cr", "Cr", "Cr", "Cr", "Cr", "Cr", "Cr", "Cr", "Cr", "Cr", "Cr", "Cr", "Cr", "Cr", "Cr", "Cr", "Cr", "Cr", "Cr", "Cr", "Cr", "Cr", "Cr", "Cr", "Cr", "Cr", "Cr", "Cr", "Cr", "Cr", "Cr", "Cr", "Cr", "Cr", "Cr", "Cr", "Cr", "Cr"], "cartesian_positions_angstrom": [[-1.595, 7.771, -15.953], [-2.455, 3.314, -15.958], [-3.892, 7.039, -15.917], [-0.162, 4.082, -15.893], [-6.126, 6.28, -15.821], [2.113, 4.815, -15.775], [-8.364, 5.52, -15.712], [-2.441, 5.379, -14.924], [-4.684, 4.611, -14.772], [-0.992, 1.744, -14.704], [-0.1, 6.196, -14.719], [1.292, 2.431, -14.597], [-6.954, 3.923, -14.574], [-6.07, 8.372, -14.39], [-3.179, 3.13, -13.73], [-2.278, 7.373, -13.706], [-0.867, 3.884, -13.687], [-4.522, 6.576, -13.582], [1.334, 4.699, -13.501], [-6.71, 5.829, -13.303], [-9.177, 5.365, -13.286], [-1.319, 5.713, -13.297], [-2.951, 5.156, -12.551], [-4.553, 8.51, -12.114], [1.466, 2.596, -12.038], [1.921, 5.601, -11.993], [-4.755, 5.576, -11.948], [-7.924, 5.771, -11.866], [-1.627, 2.331, -11.918], [-4.734, 3.411, -11.836], [-1.671, 5.092, -10.216], [-4.739, 8.487, -10.172], [1.577, 3.15, -10.173], [1.612, 5.102, -10.148], [-1.598, 3.096, -10.107], [-7.96, 5.25, -10.017], [-4.778, 5.344, -9.993], [-4.774, 3.372, -9.953], [-0.044, 5.756, -9.308], [-6.356, 7.83, -9.237], [-0.026, 0.592, -9.166], [-3.172, 7.827, -9.176], [-3.207, 2.528, -9.182], [-0.007, 2.539, -9.174], [-3.147, 5.885, -9.155], [-6.382, 5.899, -9.135], [-0.012, 5.174, -7.392], [-6.371, 8.429, -7.382], [0.006, 3.221, -7.368], [-6.384, 10.376, -7.32], [-3.179, 5.178, -7.331], [-3.184, 3.214, -7.36], [-3.2, 8.448, -7.343], [-6.376, 5.206, -7.306], [1.573, 5.824, -6.454], [-1.584, 5.827, -6.447], [-4.772, 5.833, -6.426], [-7.98, 5.837, -6.424], [-7.965, 7.791, -6.437], [-4.783, 7.79, -6.43], [-1.597, 7.787, -6.431], [-1.593, 2.587, -6.431], [-1.59, 5.193, -4.595], [-1.593, 3.236, -4.606], [1.589, 5.194, -4.596], [1.596, 3.239, -4.608], [-4.78, 5.192, -4.584], [-4.783, 3.236, -4.602], [-7.972, 5.193, -4.583], [-4.786, 8.432, -4.602], [-3.188, 2.599, -3.682], [0.0, 5.836, -3.682], [0.0, 2.599, -3.682], [0.0, 0.642, -3.682], [-3.188, 7.792, -3.682], [-3.188, 5.836, -3.682], [-6.377, 7.792, -3.682], [-6.377, 5.836, -3.682], [0.0, 5.196, -1.841], [0.0, 3.239, -1.841], [0.0, 0.002, -1.841], [-6.377, 8.433, -1.841], [-3.188, 5.196, -1.841], [-3.188, 3.239, -1.841], [-6.377, 5.196, -1.841], [-3.188, 8.433, -1.841], [-1.594, 2.599, -0.92], [1.594, 5.836, -0.92], [1.594, 2.599, -0.92], [-7.971, 5.836, -0.92], [-4.783, 2.599, -0.92], [-1.594, 5.836, -0.92], [-4.783, 7.792, -0.92], [-4.783, 5.836, -0.92], [1.594, 5.196, 0.92], [1.594, 3.239, 0.92], [-7.971, 5.196, 0.92], [-4.783, 8.433, 0.92], [-1.594, 5.196, 0.92], [-1.594, 3.239, 0.92], [-4.783, 5.196, 0.92], [-4.783, 3.239, 0.92], [0.0, 2.599, 1.841], [0.0, 0.642, 1.841], [-6.377, 7.792, 1.841], [-6.377, 5.836, 1.841], [-3.188, 2.599, 1.841], [0.0, 5.836, 1.841], [-3.188, 7.792, 1.841], [-3.188, 5.836, 1.841], [0.0, 0.002, 3.682], [-6.377, 8.433, 3.682], [-6.377, 5.196, 3.682], [-3.188, 8.433, 3.682], [0.0, 5.196, 3.682], [0.0, 3.239, 3.682], [-3.188, 5.196, 3.682], [-3.188, 3.239, 3.682], [1.593, 2.595, 4.611], [-7.986, 5.836, 4.654], [-4.79, 7.817, 4.584], [-4.794, 5.859, 4.572], [-1.583, 2.574, 4.579], [1.605, 5.813, 4.632], [-4.779, 2.596, 4.566], [-1.588, 5.836, 4.573], [-1.593, 5.13, 6.358], [-4.804, 5.232, 6.379], [1.616, 5.154, 6.459], [-4.798, 8.501, 6.436], [-4.731, 3.279, 6.419], [-1.586, 3.185, 6.446], [-8.004, 5.25, 6.523], [1.583, 3.209, 6.504], [-3.175, 5.961, 7.125], [-0.018, 5.721, 7.282], [-3.171, 7.92, 7.258], [-3.177, 2.469, 7.258], [-6.369, 5.896, 7.333], [-6.358, 7.868, 7.384], [-0.011, 2.575, 7.457], [-0.054, 0.606, 7.556], [-3.172, 5.532, 8.924], [-0.084, 5.195, 9.153], [-3.096, 8.549, 9.159], [-3.094, 2.559, 9.189], [-6.156, 5.828, 9.226], [-0.055, 3.196, 9.32], [-6.213, 7.937, 9.373], [-0.318, 0.326, 9.513], [-4.385, 7.539, 9.944], [-4.653, 3.094, 9.949], [-1.936, 3.713, 9.968], [1.64, 3.038, 10.717], [0.361, 6.723, 10.947], [-4.286, 5.167, 11.018], [-1.907, 5.914, 11.03], [-6.648, 4.376, 11.034], [-5.727, 8.928, 11.031], [-0.537, 2.323, 11.04], [1.749, 5.071, 11.993], [-8.699, 5.868, 12.019], [-6.462, 6.513, 12.053], [-2.774, 3.582, 12.16], [-0.469, 4.366, 12.169], [-5.057, 2.799, 12.182], [-4.17, 7.249, 12.2], [-5.026, 4.902, 13.31], [-1.341, 1.959, 13.332], [-2.733, 5.647, 13.321], [-7.312, 4.176, 13.299], [0.951, 2.713, 13.27], [-0.417, 6.414, 13.322], [-6.387, 8.643, 13.263], [-4.961, 7.006, 14.479], [-1.273, 4.042, 14.478], [-2.673, 7.746, 14.507], [-7.225, 6.273, 14.443], [1.019, 4.783, 14.476], [-3.578, 3.295, 14.5], [0.078, 0.336, 14.452], [-4.868, 9.102, 15.674], [-1.223, 6.13, 15.651], [-5.795, 4.648, 15.66], [-7.129, 8.354, 15.681], [-2.116, 1.677, 15.657], [-3.515, 5.386, 15.65], [0.171, 2.416, 15.68], [-7.968, 5.976, 16.879], [-4.368, 3.029, 16.81], [-5.718, 6.728, 16.858], [2.517, 5.237, 16.854], [-2.071, 3.771, 16.805], [-3.459, 7.478, 16.826], [0.225, 4.504, 16.824], [1.685, 2.874, 18.074], [-4.312, 5.117, 18.016], [-5.608, 8.809, 18.135], [-0.598, 2.141, 17.994], [-2.033, 5.852, 17.963], [-6.558, 4.371, 18.095], [0.298, 6.605, 17.967]]}, "structure_relaxed_in_r2scan": {"lattice_angstrom": [[3.188, 5.194, 0.0], [-9.565, 5.194, 0.0], [1.877, 0.916, 35.108]], "species": ["Cr", "Cr", "Cr", "Cr", "Cr", "Cr", "Cr", "Cr", "Cr", "Cr", "Cr", "Cr", "Cr", "Cr", "Cr", "Cr", "Cr", "Cr", "Cr", "Cr", "Cr", "N", "Cr", "Ga", "Ga", "N", "N", "N", "Ga", "Ga", "Ga", "N", "N", "Ga", "N", "Ga", "Ga", "N", "N", "Ga", "N", "Ga", "Ga", "Ga", "N", "N", "Ga", "N", "N", "Ga", "Ga", "N", "N", "Ga", "N", "N", "N", "N", "Ga", "Ga", "Ga", "Ga", "Ga", "N", "Ga", "N", "Ga", "N", "Ga", "N", "Ga", "N", "Ga", "N", "Ga", "N", "Ga", "N", "Ga", "N", "Ga", "N", "Ga", "N", "Ga", "N", "Ga", "N", "Ga", "N", "Ga", "N", "Ga", "N", "Ga", "N", "Ga", "N", "Ga", "N", "Ga", "N", "Ga", "N", "Ga", "N", "Ga", "N", "Ga", "N", "Ga", "N", "Ga", "N", "Ga", "N", "Ga", "N", "Ga", "N", "Ga", "N", "Ga", "N", "Ga", "N", "Ga", "Ga", "Ga", "N", "N", "N", "Ga", "N", "N", "N", "Ga", "Ga", "N", "Ga", "Ga", "N", "Ga", "Ga", "N", "N", "Ga", "N", "N", "Ga", "Cr", "Cr", "Cr", "Cr", "Cr", "Cr", "Cr", "Cr", "Cr", "Cr", "Cr", "Cr", "Cr", "Cr", "Cr", "Cr", "Cr", "Cr", "Cr", "Cr", "Cr", "Cr", "Cr", "Cr", "Cr", "Cr", "Cr", "Cr", "Cr", "Cr", "Cr", "Cr", "Cr", "Cr", "Cr", "Cr", "Cr", "Cr", "Cr", "Cr", "Cr", "Cr", "Cr", "Cr", "Cr", "Cr", "Cr", "Cr", "Cr", "Cr", "Cr", "Cr"], "cartesian_positions_angstrom": [[-1.552, 7.75, -15.978], [-2.436, 3.302, -15.984], [-3.854, 7.036, -15.935], [-0.122, 4.068, -15.942], [-6.082, 6.286, -15.876], [2.144, 4.814, -15.854], [-8.339, 5.529, -15.801], [-2.413, 5.359, -14.928], [-4.681, 4.634, -14.785], [-0.969, 1.73, -14.739], [-0.064, 6.152, -14.746], [1.355, 2.434, -14.661], [-6.941, 3.913, -14.624], [-6.052, 8.399, -14.456], [-3.156, 3.108, -13.721], [-2.24, 7.393, -13.731], [-0.793, 3.814, -13.678], [-4.538, 6.525, -13.571], [1.325, 4.724, -13.518], [-6.801, 5.894, -13.378], [-9.241, 5.44, -13.311], [-1.265, 5.692, -13.324], [-2.88, 5.143, -12.574], [-4.511, 8.521, -12.151], [1.274, 2.644, -12.05], [1.905, 5.578, -11.976], [-4.635, 5.612, -11.88], [-7.952, 5.811, -11.904], [-1.622, 2.351, -11.883], [-4.792, 3.478, -11.861], [-1.686, 5.111, -10.242], [-4.742, 8.51, -10.188], [1.555, 3.158, -10.162], [1.598, 5.105, -10.132], [-1.607, 3.103, -10.063], [-7.962, 5.266, -10.041], [-4.761, 5.347, -9.956], [-4.774, 3.382, -9.954], [-0.05, 5.768, -9.291], [-6.364, 7.842, -9.265], [-0.024, 0.598, -9.166], [-3.174, 7.84, -9.188], [-3.218, 2.54, -9.178], [-0.017, 2.548, -9.158], [-3.147, 5.903, -9.117], [-6.388, 5.911, -9.139], [-0.019, 5.181, -7.399], [-6.372, 8.433, -7.385], [0.004, 3.229, -7.344], [-6.383, 10.379, -7.33], [-3.177, 5.187, -7.328], [-3.19, 3.224, -7.34], [-3.203, 8.46, -7.335], [-6.38, 5.215, -7.316], [1.574, 5.826, -6.452], [-1.582, 5.833, -6.433], [-4.778, 5.84, -6.419], [-7.981, 5.844, -6.421], [-7.963, 7.796, -6.441], [-4.786, 7.795, -6.438], [-1.602, 7.793, -6.433], [-1.598, 2.588, -6.432], [-1.589, 5.193, -4.598], [-1.593, 3.236, -4.594], [1.589, 5.195, -4.604], [1.598, 3.241, -4.599], [-4.782, 5.194, -4.59], [-4.784, 3.238, -4.592], [-7.972, 5.194, -4.59], [-4.786, 8.434, -4.595], [-3.188, 2.599, -3.682], [0.0, 5.836, -3.682], [0.0, 2.599, -3.682], [0.0, 0.642, -3.682], [-3.188, 7.792, -3.682], [-3.188, 5.836, -3.682], [-6.377, 7.792, -3.682], [-6.377, 5.836, -3.682], [0.0, 5.196, -1.841], [0.0, 3.239, -1.841], [0.0, 0.002, -1.841], [-6.377, 8.433, -1.841], [-3.188, 5.196, -1.841], [-3.188, 3.239, -1.841], [-6.377, 5.196, -1.841], [-3.188, 8.433, -1.841], [-1.594, 2.599, -0.92], [1.594, 5.836, -0.92], [1.594, 2.599, -0.92], [-7.971, 5.836, -0.92], [-4.783, 2.599, -0.92], [-1.594, 5.836, -0.92], [-4.783, 7.792, -0.92], [-4.783, 5.836, -0.92], [1.594, 5.196, 0.92], [1.594, 3.239, 0.92], [-7.971, 5.196, 0.92], [-4.783, 8.433, 0.92], [-1.594, 5.196, 0.92], [-1.594, 3.239, 0.92], [-4.783, 5.196, 0.92], [-4.783, 3.239, 0.92], [0.0, 2.599, 1.841], [0.0, 0.642, 1.841], [-6.377, 7.792, 1.841], [-6.377, 5.836, 1.841], [-3.188, 2.599, 1.841], [0.0, 5.836, 1.841], [-3.188, 7.792, 1.841], [-3.188, 5.836, 1.841], [0.0, 0.002, 3.682], [-6.377, 8.433, 3.682], [-6.377, 5.196, 3.682], [-3.188, 8.433, 3.682], [0.0, 5.196, 3.682], [0.0, 3.239, 3.682], [-3.188, 5.196, 3.682], [-3.188, 3.239, 3.682], [1.593, 2.592, 4.617], [-7.985, 5.835, 4.644], [-4.792, 7.814, 4.589], [-4.794, 5.859, 4.559], [-1.586, 2.574, 4.586], [1.605, 5.815, 4.618], [-4.778, 2.594, 4.571], [-1.588, 5.836, 4.556], [-1.593, 5.135, 6.355], [-4.807, 5.234, 6.379], [1.613, 5.157, 6.46], [-4.805, 8.497, 6.43], [-4.732, 3.279, 6.41], [-1.594, 3.189, 6.442], [-8.004, 5.247, 6.53], [1.58, 3.21, 6.497], [-3.174, 5.955, 7.101], [-0.023, 5.73, 7.264], [-3.174, 7.908, 7.242], [-3.184, 2.467, 7.27], [-6.366, 5.889, 7.331], [-6.362, 7.856, 7.389], [-0.021, 2.566, 7.444], [-0.056, 0.605, 7.543], [-3.187, 5.544, 8.921], [-0.03, 5.182, 9.162], [-3.088, 8.492, 9.127], [-3.116, 2.548, 9.209], [-6.181, 5.826, 9.265], [-0.084, 3.174, 9.299], [-6.199, 7.957, 9.365], [-0.35, 0.336, 9.554], [-4.374, 7.51, 9.97], [-4.697, 3.049, 9.964], [-1.946, 3.735, 9.94], [1.683, 3.007, 10.785], [0.367, 6.71, 10.95], [-4.257, 5.197, 11.04], [-1.911, 5.904, 11.032], [-6.596, 4.407, 11.094], [-5.703, 8.945, 11.054], [-0.506, 2.355, 11.051], [1.754, 5.072, 12.013], [-8.688, 5.873, 12.046], [-6.458, 6.545, 12.092], [-2.785, 3.571, 12.171], [-0.473, 4.349, 12.174], [-5.052, 2.8, 12.194], [-4.153, 7.271, 12.218], [-5.001, 4.911, 13.366], [-1.337, 1.961, 13.348], [-2.71, 5.65, 13.361], [-7.273, 4.187, 13.344], [0.948, 2.73, 13.311], [-0.416, 6.413, 13.349], [-6.37, 8.64, 13.298], [-4.956, 7.019, 14.502], [-1.282, 4.044, 14.486], [-2.674, 7.751, 14.531], [-7.217, 6.276, 14.464], [1.01, 4.782, 14.483], [-3.576, 3.294, 14.502], [0.082, 0.338, 14.456], [-4.863, 9.11, 15.691], [-1.21, 6.137, 15.68], [-5.781, 4.656, 15.694], [-7.124, 8.364, 15.707], [-2.106, 1.683, 15.662], [-3.502, 5.388, 15.689], [0.178, 2.419, 15.682], [-7.972, 5.983, 16.866], [-4.362, 3.023, 16.84], [-5.721, 6.741, 16.864], [2.512, 5.245, 16.852], [-2.074, 3.767, 16.824], [-3.453, 7.486, 16.852], [0.22, 4.515, 16.83], [1.679, 2.887, 18.058], [-4.294, 5.126, 18.043], [-5.605, 8.822, 18.119], [-0.596, 2.143, 17.996], [-2.023, 5.858, 17.998], [-6.56, 4.393, 18.086], [0.31, 6.603, 17.995]]}}], "notes_on_the_results": {"notes": ["in 1 of its 4 cells the two crystals have mixed, so the interface isn't abrupt: the barrier there is that of the mixed layer found, and not of the contact's own crystal and face, and the interface energy includes the heat of that reaction, as far as this thin cell and short search let it go", "the search could add or remove atoms at the chemical potentials given, as if from a reservoir, and the interface energy includes what that gained; had the two crystals been their only source, with pure elements left over, the same cells would give 2.49 J/m², or less if those elements reacted in turn"]}, "run_times": ["structure search with the learned potential PET-MAD, 8 runs (138 to 226 atoms): 654 to 1,180 s each on 16 vCPUs (AMD EPYC, Intel Xeon).", "r²SCAN relaxation in our DFT code, 4 runs (185 to 202 atoms): 271 to 433 s each on 16 vCPUs (AMD EPYC).", "r²SCAN single point in our DFT code (194 atoms): 2,726 s on 16 vCPUs (Intel Xeon).", "r²SCAN single point in our DFT code, 3 runs (185 to 202 atoms): 279 to 353 s each on 16 vCPUs (AMD EPYC)."]}